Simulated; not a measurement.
{"formula": "YZn", "space_group": "Cmcm", "property": "orbital make-up of the electronic states", "method": {"name": "r²SCAN, with Löwdin's projections of the states", "program": "our DFT code", "known_error": "In our tests on 61 crystals, our DFT code and VASP agreed within 0.05 eV on a centre and 1 point on a share nine times in ten, but another choice of orbitals often changes a share by 10 to 60% of itself, and typically moves a centre by 0.1 eV, or by 0.3 for an early metal's d and 0.7 for a metal's p."}, "notes": ["Our DFT code projects the states on free atoms' orbitals, made orthogonal by Löwdin's method, and our own script averages over energy, so counts and shares are approximate.", "A shell's centre is the mean energy of the middle 80% of its filled states, over all its element's atoms, and its marks are the means around their 10% and 90% points. Its count includes its share of the bonds, so a formally empty shell has one too.", "In our tests against measurement (in arXiv:1505.05245 and arXiv:2007.11150), r²SCAN put the d states of Zn and Cd 1.6 to 3.2 eV too high.", "Energies are from the Fermi level, and states are counted down to −17 eV. A shell may have gaps between its marks, so its centre is a mean and needn't be a level. Weight in a distant band can pull a mark far out, and the centre too.", "Densities of states are of both spins, and are converged to about 5%, except beside narrow peaks and in dips. Those at the Fermi level are averaged over about 0.1 eV, so beside a steep edge they take in its tail.", "The rest of the states lies in shells that aren't named, such as most elements' outer s, or in no orbital, as between the atoms. Most metals' empty p shells aren't projected on, so their neighbours' counts and shares take in part of that weight.", "The d shell of Y is wide enough to take in part of the neighbours' states, so its weight in the filled states and at the Fermi level can be too high."], "caution": "The crystal's structure or ground state is in some doubt; see the notes after the results.", "structure": {"cell": {"a": 3.761, "b": 11.31, "c": 4.409}, "sites": [["Y", "4c", 0, 0.1488, 0.25], ["Zn", "4c", 0, 0.432, 0.25]], "relaxed_in": "r²SCAN", "starting_structure": "a calculated one from the Alexandria database"}, "values": {"filled_shells": {"Y 4d": {"electrons_per_atom": 2.4, "centre_eV": -1.38, "lower_mark_eV": -4.5, "upper_mark_eV": -0.2}, "Zn 3d": {"electrons_per_atom": 9.9, "centre_eV": -7.14, "lower_mark_eV": -7.4, "upper_mark_eV": -6.9}}, "states_at_the_fermi_level_per_eV_per_atom": 0.87, "mean_states_per_eV_per_atom_in_ranges_from_the_fermi_level": {"−1.5 to 0 eV": 0.77, "−0.3 to 0 eV": 1.02, "0 to 0.3 eV": 0.75, "0 to 1.5 eV": 0.78}, "shares_at_the_fermi_level_percent": {"Y 4d": 71, "Zn 3d": 1, "the rest": 28}, "states_at_the_fermi_level_per_eV_per_atom_of_its_element": {"Y 4d": 1.23, "Zn 3d": 0.013}}, "ground_state": {"method": "r²SCAN", "program": "our DFT code", "energy_above_hull_meV_per_atom": 31, "magnetic_order": "ferromagnetic", "kind_of_order_is_decided_in_this_method": false}, "notes_on_the_results": {"notes": ["Within 1.5 eV of the Fermi level the density of states, per eV and atom and averaged over about 0.1 eV, is highest (1.26) at −0.35 eV. It stays above half of that from −0.88 to +1.43 eV. Within 1.5 eV of the Fermi level it is lowest (0.49) at the lower end of that range.", "The remaining notes are on the crystal's structure and ground state.", "The crystal lies 31 meV per atom above another structure of this formula, a measured one (COD 1541248) in space group Pm-3m.", "The magnetic order is undecided, since a rougher run with opposed spins, which are slight within the atomic spheres, ended near or below parallel spins and wasn't followed up. DFT often gives a metal weak moments that the real one lacks, so this one's may not be real."]}, "run_times": {"this_property": ["Our DFT code, r²SCAN single point with density of states, 2 runs (4 atoms, 800 k-points, 4,860-point k-mesh for the density of states, spin-polarised): 31 to 51 s each on 16 vCPUs (Intel Xeon)."]}}